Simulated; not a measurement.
{"formula": "Ti3Rh4As4", "space_group": "Pm", "property": "relaxed structure and formation energy", "method": {"name": "r²SCAN", "program": "dft", "known_error": "On compounds other than oxides and halides in our tests, it missed measured formation enthalpies by 0.06 eV per atom and volumes by 1.6% on average. Its competing phases and elements may have used any of our builds. Put on one zero, their energies agreed within 0.13 meV per atom in nine of ten, but about one magnetic run in fifty ended in another state."}, "notes": ["A learned potential took the relaxation's first steps, and DFT finished it. No distortion of lower symmetry was looked for, except any that an order of spins or orbitals brings, so the crystal may be unstable against one.", "The hull is built from a list of measured and predicted phases of these elements, in the same method. Most of those were relaxed by a learned potential and then loosely by DFT, which in a few left the potential's cell as it was.", "In our tests the cohesive energies of 22 transition metals missed by 0.4 eV per atom on average, and a compound carries its elements' errors in proportion.", "The states at the Fermi level are averaged over about 0.1 eV.", "A label such as Ti1 counts that element's sites, in the structure's order.", "The formation energy is relative to ω-Ti (lower in r²SCAN than its usual form), fcc Rh and black As (not its usual form).", "Our list of phases has no other structure of this formula, so none was compared."], "structure": {"cell": {"a": 6.22, "b": 3.876, "c": 7.331, "beta": 90.28}, "sites": [["Ti", "1a", 0, 0, 0], ["Ti", "1a", 0.4878, 0, 0.8561], ["Ti", "1b", 0.5609, 0.5, 0.4868], ["Rh", "1a", 0.3975, 0, 0.232], ["Rh", "1a", 0.8771, 0, 0.6224], ["Rh", "1b", 0.1994, 0.5, 0.7433], ["Rh", "1b", 0.6831, 0.5, 0.1136], ["As", "1a", 0.2609, 0, 0.5406], ["As", "1a", 0.7917, 0, 0.3022], ["As", "1b", 0.2708, 0.5, 0.0732], ["As", "1b", 0.7897, 0.5, 0.7979]], "relaxed_in": "r²SCAN", "before_relaxation": {"source": "a calculated one from the Open Quantum Materials Database", "space_group": "Pm", "cell": {"a": 6.227, "b": 3.889, "c": 7.398, "beta": 90.21}, "sites": [["Ti", "1a", 0, 0, 0], ["Ti", "1a", 0.4888, 0, 0.8612], ["Ti", "1b", 0.5638, 0.5, 0.4907], ["Rh", "1a", 0.3982, 0, 0.2365], ["Rh", "1a", 0.8783, 0, 0.6246], ["Rh", "1b", 0.201, 0.5, 0.7478], ["Rh", "1b", 0.6842, 0.5, 0.1181], ["As", "1a", 0.2641, 0, 0.5451], ["As", "1a", 0.7964, 0, 0.3048], ["As", "1b", 0.2689, 0.5, 0.0783], ["As", "1b", 0.7889, 0.5, 0.8018]]}}, "values": {"formation_energy_eV_per_atom": -0.806, "energy_above_hull_meV_per_atom": 123, "cohesive_energy_eV_per_atom": 5.11, "band_gap_eV": 0.0, "states_at_fermi_level_per_eV_per_atom": 0.84, "unenhanced_sommerfeld_coefficient_mJ_per_K2_per_mol_of_atoms": 1.97, "density_g_per_cm3": 8.03, "volume_Å3_per_atom": 16.07, "magnetic_order": "none", "dimensions_of_bonding": 3, "is_polar": true, "nearest_neighbours_Å": {"Rh–As": 2.39, "Ti–As": 2.57}, "neighbours": {"Ti1": "5 As (1 at 2.57, 2 at 2.62 and 2 at 2.76 Å), 6 Rh at 2.87 to 2.99 Å and 2 Ti at 3.22 and 3.35 Å", "Ti2": "5 As (1 at 2.70, 2 at 2.73 and 2 at 2.85 Å), 6 Rh at 2.76 to 2.97 Å and 4 Ti (1 at 3.22, 1 at 3.35 and 2 at 3.36 Å)", "Ti3": "5 As (1 at 2.68, 2 at 2.72 and 2 at 2.77 Å), 6 Rh at 2.84 to 2.94 Å and 2 Ti at 3.36 Å [1 more As at 3.52 Å]", "Rh1 and Rh2": "4 As at 2.39 to 2.50 Å, 2 Rh at 2.77 to 2.92 Å and 4 Ti at 2.82 to 2.99 Å", "Rh3 and Rh4": "4 As at 2.41 to 2.58 Å, 5 Ti at 2.76 to 2.98 Å and 2 Rh at 2.77 to 2.92 Å", "As1 and As2": "4 Rh at 2.40 to 2.50 Å and 3 Ti at 2.57 to 2.77 Å", "As3": "4 Rh (2 at 2.39, 1 at 2.46 and 1 at 2.58 Å) and 4 Ti (2 at 2.62 and 2 at 2.85 Å)", "As4": "4 Rh (2 at 2.39, 1 at 2.41 and 1 at 2.58 Å) and 5 Ti (1 at 2.68, 2 at 2.73 and 2 at 2.76 Å)"}, "lowest_mixture_of_other_formulas": [{"formula": "TiRhAs", "space_group": "F-43m", "share_of_atoms": 0.818, "formation_energy_eV_per_atom": -1.013, "structure_is_from": "OQMD"}, {"formula": "RhAs2", "space_group": "P2_1/c", "share_of_atoms": 0.091, "formation_energy_eV_per_atom": -0.568, "structure_is_from": "the Materials Project"}, {"formula": "Rh2As", "space_group": "Fm-3m", "share_of_atoms": 0.091, "formation_energy_eV_per_atom": -0.525, "structure_is_from": "the Materials Project"}], "energy_above_that_mixture_meV_per_atom": 123}, "notes_on_the_results": {"notes": ["Through its 5 As, Ti1 shares edges with 4 Ti and 6 Rh, and corners with 8 Ti (Ti–As–Ti 133 to 137°) and 8 Rh. Through its 5 As, Ti2 shares edges with 6 Ti and 6 Rh, and corners with 4 Ti (Ti–As–Ti 134 to 137°) and 8 Rh. Through its 5 As, Ti3 shares edges with 4 Ti and 6 Rh, and corners with 4 Ti (Ti–As–Ti 133 to 135°) and 8 Rh. Through its 4 As, Rh1 shares edges with 4 Ti and 2 Rh, and corners with 6 Ti and 8 Rh (Rh–As–Rh 108 to 128°). Through its 4 As, Rh2 shares edges with 4 Ti and 2 Rh, and corners with 8 Ti and 8 Rh (Rh–As–Rh 108 to 127°). Through their 4 As, Rh3 and Rh4 each share edges with 5 Ti and 2 Rh, and corners with 5 Ti and 8 Rh (Rh–As–Rh 103 to 128°).", "The TiRhAs in the mixture lies 53 meV per atom below a measured form, which is in space group Pnma (COD 1008991).", "No lower state came from starting with parallel or opposed spins. The first, coarse run had moments, which died in the relaxation."]}, "run_times": {"relaxation_and_ground_state": ["The learned potential PET-MAD, first guess at the structure, which DFT may not use (11 atoms): 15 s on 4 vCPUs (AMD EPYC).", "r²SCAN single point, 4 runs (11 atoms): from 42 s (48 k-points, spin-polarised) to 54 s (256 k-points, light settings) on 4 vCPUs (Intel Xeon), summing to 3.2 min.", "r²SCAN single point, 17 runs: from 16 s (11 atoms, 240 k-points, spin-polarised, light settings) to 72 s (22 atoms, 128 k-points, spin-polarised, light settings) on 16 vCPUs (Intel Xeon), summing to 11 min.", "r²SCAN relaxation, 2 runs (11 atoms, 216 k-points, spin-polarised, 7 steps): 1.8 to 2.7 min each on 16 vCPUs (Intel Xeon).", "r²SCAN single point with band energies (11 atoms, 240 k-points, bands at 326 k-points): 45 s on 16 vCPUs (Intel Xeon).", "Together these used 4.6 vCPU-hours."]}}